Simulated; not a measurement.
{"formula": "HfCo2Cu", "space_group": "P4/mmm", "property": "orbital make-up of the electronic states", "method": {"name": "r²SCAN, with Löwdin's projections of the states", "program": "our DFT code", "known_error": "In our tests on 61 crystals, our DFT code and VASP agreed within 0.05 eV on a centre and 1 point on a share nine times in ten, but another choice of orbitals often changes a share by 10 to 60% of itself, and typically moves a centre by 0.1 eV, or by 0.3 for an early metal's d and 0.7 for a metal's p."}, "notes": ["Our DFT code projects the states on free atoms' orbitals, made orthogonal by Löwdin's method, and our own script averages over energy, so counts and shares are approximate.", "A shell's centre is the mean energy of the middle 80% of its filled states, over all its element's atoms, and its marks are the means around their 10% and 90% points. Its count includes its share of the bonds, so a formally empty shell has one too.", "Energies are from the Fermi level, and states are counted down to −12 eV, or −17 for Hf 5d. A shell may have gaps between its marks, so its centre is a mean and needn't be a level. Weight in a distant band can pull a mark far out, and the centre too.", "Densities of states are of both spins, and are converged to about 5%, except beside narrow peaks and in dips. Those at the Fermi level are averaged over about 0.1 eV, so beside a steep edge they take in its tail.", "The rest of the states lies in shells that aren't named, such as most elements' outer s, or in no orbital, as between the atoms. Most metals' empty p shells aren't projected on, so their neighbours' counts and shares take in part of that weight.", "These states are calculated without spin–orbit coupling, which would split Hf 5d.", "The remaining notes are on the crystal's structure and ground state.", "r²SCAN puts the magnetic metals Cr, Fe and Co too low in energy beside many of their compounds, so one that has been made can seem unstable, most of all where that element is among its competing phases.", "r²SCAN can give a metal moments that are too large, or that the real one lacks, and can choose the wrong order."], "values": {"filled_shells": {"Hf 5d": {"electrons_per_atom": 3.3, "centre_eV": -3.18, "lower_mark_eV": -5.2, "upper_mark_eV": -1.2}, "Co 3d": {"electrons_per_atom": 7.9, "centre_eV": -1.94, "lower_mark_eV": -3.8, "upper_mark_eV": -0.8}, "Cu 3d": {"electrons_per_atom": 9.6, "centre_eV": -3.79, "lower_mark_eV": -4.7, "upper_mark_eV": -2.2}}, "states_at_the_fermi_level_per_eV_per_atom": 0.39, "mean_states_per_eV_per_atom_in_ranges_from_the_fermi_level": {"−1.5 to 0 eV": 1.13, "−0.3 to 0 eV": 0.36, "0 to 0.3 eV": 0.49, "0 to 1.5 eV": 0.67}, "shares_at_the_fermi_level_percent": {"Co 3d": 81, "Hf 5d": 6, "Cu 3d": 5, "the rest": 9}, "states_at_the_fermi_level_per_eV_per_atom_of_its_element": {"Hf 5d": 0.09, "Co 3d": 0.64, "Cu 3d": 0.073}}, "structure": {"cell": {"a": 3.824, "c": 3.508}, "sites": [["Hf", "1a", 0, 0, 0], ["Co", "2e", 0, 0.5, 0.5], ["Cu", "1c", 0.5, 0.5, 0]], "relaxed_in": "r²SCAN", "starting_structure": "a calculated one from the Alexandria database"}, "ground_state": {"method": "r²SCAN", "program": "our DFT code", "energy_above_hull_meV_per_atom": 159, "magnetic_order": "ferromagnetic"}, "notes_on_the_results": {"notes": ["Within 1.5 eV of the Fermi level the density of states, per eV and atom and averaged over about 0.1 eV, is highest (2.12) at the lower end of that range. Within 1.5 eV of the Fermi level it is lowest (0.36) at −0.15 eV."]}, "run_times": {"this_property": ["Our DFT code, r²SCAN single point with density of states (4 atoms, 810 k-points, 5,491-point k-mesh for the density of states, spin-polarised): 90 s on 4 vCPUs (Intel Xeon)."]}}